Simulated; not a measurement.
{"material": "amorphous Al₃₄Ge₃₁Si₃₀Sr₅ oxide", "nominal_atomic_percent": {"Al": 12.23, "Ge": 11.15, "O": 64.03, "Si": 10.79, "Sr": 1.8}, "how_its_cells_were_made": "The learned potential PET-MAD-S 1.6 cooled 6 melts of about 99 atoms (starting temperature 4000 to 4400 K) at 87 to 96 K/ps, with its pressure corrected to DFT's, to 45% of their starting temperature, and then to 300 K in a few ps. VASP, in r²SCAN+rVV10 without spin, then relaxed each glass's atoms and volume at 0 K. Springs kept the hot anions from pairing. So fast a quench leaves more disorder than a real glass has, and the composition may really crystallise or unmix.", "cell": "Number 3 of 6. One cell's values scatter about the glass's.", "atoms_in_the_cell": {"Al": 12, "Ge": 11, "O": 62, "Si": 10, "Sr": 2}, "structure": {"method": "A learned potential's quench, last relaxed in r²SCAN+rVV10 by our DFT code.", "cubic_cell_side_angstrom": 10.674, "positions_angstrom": {"Al": [[8.84, 9.21, 2.47], [9.02, 1.51, 1.48], [3.77, 10.46, 2.59], [2.23, 2.19, 8.02], [5.98, 5.46, 4.83], [0.28, 0.78, 6.61], [9.84, 2.56, 4.04], [0.6, 0.27, 3.51], [6.63, 7.84, 3.92], [5.15, 2.75, 3.38], [1.38, 7.56, 0.53], [9.27, 5.96, 3.79]], "Ge": [[8.59, 6.42, 7.56], [0.01, 5.2, 9.77], [9.81, 2.21, 9.39], [6.58, 3.0, 10.51], [5.23, 9.4, 9.29], [9.8, 9.57, 10.27], [6.04, 7.98, 6.92], [0.48, 8.34, 6.47], [7.36, 3.72, 7.69], [1.33, 4.86, 4.34], [4.71, 7.77, 1.34]], "O": [[2.66, 1.99, 9.73], [5.58, 7.44, 5.36], [6.66, 10.38, 8.92], [7.57, 9.27, 3.73], [9.68, 7.3, 6.56], [1.49, 7.69, 2.26], [10.53, 1.01, 4.92], [8.7, 8.81, 0.72], [5.26, 10.01, 3.38], [0.69, 8.97, 10.4], [5.28, 1.91, 10.34], [9.96, 0.74, 10.53], [3.66, 5.93, 7.86], [3.4, 1.02, 1.36], [4.12, 3.65, 2.25], [8.53, 2.77, 2.66], [5.57, 8.14, 10.47], [0.81, 8.83, 4.8], [4.19, 2.14, 4.7], [2.52, 7.2, 9.9], [4.0, 6.16, 1.23], [6.61, 2.37, 6.91], [8.99, 9.27, 8.75], [8.16, 2.24, 10.67], [6.04, 1.53, 2.58], [8.1, 0.21, 2.22], [4.61, 5.8, 3.75], [10.28, 4.3, 4.08], [7.57, 6.35, 4.46], [0.28, 6.13, 0.5], [9.48, 7.6, 3.06], [2.47, 5.14, 5.65], [8.94, 3.16, 8.25], [0.39, 6.46, 4.32], [2.15, 5.08, 2.78], [10.64, 3.49, 10.34], [4.72, 8.65, 7.8], [8.73, 2.68, 5.41], [5.2, 4.73, 6.2], [7.01, 0.77, 4.84], [10.58, 9.62, 2.7], [6.6, 4.12, 1.17], [7.28, 9.2, 6.63], [7.03, 7.06, 8.1], [6.18, 7.5, 2.25], [6.53, 4.15, 9.18], [3.58, 9.02, 1.61], [1.67, 2.92, 4.27], [3.27, 3.38, 7.43], [1.77, 7.58, 7.3], [6.48, 3.96, 3.79], [1.21, 5.32, 8.53], [0.43, 1.81, 8.12], [2.4, 0.45, 3.76], [3.94, 10.43, 9.72], [8.56, 0.65, 7.11], [10.6, 1.62, 2.48], [8.47, 5.3, 2.32], [7.95, 5.02, 6.7], [2.11, 1.28, 6.36], [9.16, 5.88, 9.15], [0.29, 9.86, 7.21]], "Si": [[3.78, 5.22, 2.55], [6.72, 0.17, 3.33], [2.31, 6.58, 8.45], [3.67, 4.75, 6.72], [7.87, 10.04, 7.87], [7.53, 4.03, 2.52], [7.72, 1.6, 5.97], [0.42, 7.96, 3.4], [3.84, 1.18, 10.48], [2.66, 1.77, 4.86]], "Sr": [[7.59, 6.62, 0.32], [1.78, 2.96, 1.46]]}}, "density": {"method": "The volume that VASP's r²SCAN+rVV10 gave after the learned potential's quench.", "known_error": "It was 4% from the measured density (root mean square) in 45 oxide glasses and dense films.", "g_per_cm3": 3.51}, "thermal_conductivity": {"method": "Calculated by the harmonic theory of Allen and Feldman, in r²SCAN+rVV10 without spin, by our plane-wave PAW DFT code. That relaxed the cell's atoms again at its volume, to 0.003 eV/Å, and found its force constants by perturbation theory, at 500 eV and Γ. They were interpolated to 4×4×4 wavevectors, with the long-ranged forces of the Born charges. A mode's diffusivity sums its couplings to the others by the heat flux, and we gave that sum's delta function a Gaussian's standard deviation of 1.4 meV, which is four spacings of the lower half of the modes. The modes have Bose–Einstein statistics, and the structure is frozen at every temperature. Anharmonicity, the long free paths of sound waves, any electrons' heat and a film's interfaces are left out.", "known_error": "It usually reads low, and it failed its check on films. For about 55 bulk oxide glasses at room temperature, it gave a median 0.8 of the measured value, and 0.65 to 1.1 for eight in ten. About a quarter of those were measured as diffusivities, which we multiplied by our own heat capacities. For 19 oxide and nitride films the median was 0.8 too, but that range was 0.5 to 1.6, and it predicted the changes between one laboratory's films no better than assuming none. In–Zn and In–Ga–Zn oxides read 0.45 to 0.75, and no oxide of Hf or Zr could be checked. Other temperatures are nearly unchecked, and the cold values can be much lower still, as Si₃N₄'s was at 100 K.", "at_300_k_w_per_m_k": 0.824, "along_x_y_and_z_at_300_k_w_per_m_k": [0.757, 0.877, 0.837], "by_temperature_w_per_m_k": {"100 K": 0.407, "150 K": 0.566, "200 K": 0.679, "250 K": 0.762, "300 K": 0.824, "400 K": 0.905, "500 K": 0.954, "600 K": 0.984}}, "dielectric_response": {"method": "Perturbation theory in r²SCAN+rVV10 by our DFT code, on a shifted 2×2×2 mesh, with the ions' part from the harmonic modes at Γ. One soft mode can dominate that part in a cell.", "known_error": "These weren't themselves checked against measurements. In 356 oxide cells both constants were a median 2% above those of a method in VASP, whose static constant erred by about 25% against measured oxides. That one was 1.6 to 1.8 times too high for five of nine films with much La or Zr, and only 0.4 to 0.6 of the four highest measured constants, those of Nb₂O₅, SrTa₂O₆, LaLuO₃ and a bismuth borate.", "electronic_dielectric_constant": 2.77, "static_dielectric_constant": 7.47, "mean_born_charges_e": {"Al": 2.83, "Ge": 3.33, "O": -1.75, "Si": 3.27, "Sr": 2.5}}, "run_times": ["r²SCAN+rVV10 relaxation, perturbation theory with a field and Allen–Feldman sums in our DFT code (97 atoms): 495 s on 16 vCPUs (AMD EPYC)."]}